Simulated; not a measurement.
{"formula": "SrIr2Sb2", "space_group": "P2_1/m", "property": "Mössbauer parameters", "of": {"nucleus": "121Sb"}, "method": {"name": "r²SCAN", "program": "dft", "known_error": "In our tests its isomer shifts missed 16 measured ones by 0.5 mm/s on average, and its quadrupole couplings missed 83 measured ones of various elements, three of them Sb's, by 10% in the median."}, "notes": ["The parameters are for atoms at rest. Velocities are for the γ ray of 37.13 keV. The coupling is eQVzz, for the ground level's tabulated quadrupole moment Q of −543 mb (Stone, IAEA, INDC(NDS)-0833, 2021). A site's number counts its element's sites in the structure's order.", "The isomer shift is against InSb, from the density at the nucleus by a straight line that is fitted to the measured shifts of 16 sites. In our tests that line put InSb itself at +0.47 mm/s, and not at zero. How well it ranks similar crystals hasn't been tested.", "Spin–orbit coupling is left out, which can move the gradients at and beside Ir and Sb. In our tests it moved some heavy elements' by next to nothing, and Bi's in Bi₂Se₃ by over half."], "structure": {"cell": {"a": 4.7, "b": 4.602, "c": 10.313, "beta": 92.07}, "sites": [["Sr", "2e", 0.2399, 0.25, 0.2492], ["Ir", "2e", 0.2621, 0.25, 0.6218], ["Ir", "2e", 0.8101, 0.25, 0.0043], ["Sb", "2e", 0.2929, 0.25, 0.8775], ["Sb", "2e", 0.7525, 0.25, 0.5026]], "relaxed_in": "r²SCAN", "starting_structure": "a calculated one from the Open Quantum Materials Database"}, "values": {"sites": {"Sb1": {"isomer_shift_mm_per_s": 2.11, "quadrupole_coupling_mm_per_s": -3.03, "Vzz_1e21_V_per_m2": 6.92, "asymmetry": 0.06, "Vzz_axis": "at 78° to its shortest bond (to Ir)"}, "Sb2": {"isomer_shift_mm_per_s": 1.71, "quadrupole_coupling_mm_per_s": 6.21, "Vzz_1e21_V_per_m2": -14.2, "asymmetry": 0.09, "Vzz_axis": "along c"}}, "mean_isomer_shift_mm_per_s": 1.91}, "ground_state": {"method": "r²SCAN", "program": "dft", "energy_above_hull_meV_per_atom": 26, "magnetic_order": "none"}, "notes_on_the_results": {"notes": ["By Löwdin's projections, Sb1's valence shell holds 1.50 s and 3.35 p electrons, of which the p orbital along the axis of Vzz holds 1.09 electrons, and the two across it 1.13 each on average; Sb2's valence shell holds 1.51 s and 3.31 p electrons, of which the p orbital along the axis of Vzz holds 1.23 electrons, and the two across it 1.04 each on average. These counts move charge from anions to cations, so they compare only between sites with like neighbours, and to about 0.03 electron. In our tests an imbalance of under 0.2 electron followed the gradient poorly. In a few test crystals an s electron was worth about −19 mm/s of shift, and a p electron +1."]}, "run_times": {"this_property": ["r²SCAN single point with electric field gradients, 2 runs (10 atoms): 22 s (840 k-points) and 37 s (1,728 k-points) on 16 vCPUs (AMD EPYC).", "r²SCAN single point (10 atoms, 432 k-points): 18 s on 16 vCPUs (AMD EPYC).", "Together these used 21 vCPU-minutes."]}}